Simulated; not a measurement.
{"material": "amorphous Sb₃₆Te₃₈Se₂₆", "nominal_atomic_percent": {"Sb": 36.0, "Se": 26.0, "Te": 38.0}, "how_its_cells_were_made": "A learned potential (a NEP) cooled 6 melts of about 100 atoms (starting temperature 1200 K) at 0.7 to 2.1 K/ps, under 0.3 GPa, and another, PET-MAD, annealed them. VASP, in r²SCAN+rVV10 without spin, then relaxed each glass's atoms and volume at 0 K. The melts were cooled under a load, which was chosen to bring six trial glasses near their measured densities. So fast a quench leaves more disorder than a real glass has, and the composition may really crystallise or unmix.", "cell": "Number 4 of 6. One cell's values scatter about the glass's.", "atoms_in_the_cell": {"Sb": 36, "Se": 26, "Te": 38}, "structure": {"method": "A learned potential's quench, last relaxed in r²SCAN+rVV10 by our DFT code.", "cubic_cell_side_angstrom": 14.933, "positions_angstrom": {"Sb": [[11.01, 14.7, 10.2], [5.21, 7.64, 6.71], [14.0, 9.1, 9.15], [8.36, 10.96, 11.15], [9.89, 7.79, 4.46], [10.7, 10.5, 2.14], [13.39, 4.76, 2.47], [1.7, 10.64, 7.2], [0.22, 14.39, 13.21], [6.58, 5.42, 10.65], [1.04, 8.07, 12.75], [0.72, 3.83, 13.62], [5.77, 6.34, 3.29], [13.3, 13.54, 6.97], [4.08, 11.27, 11.14], [9.8, 1.75, 6.77], [13.98, 2.71, 5.86], [6.88, 6.46, 14.44], [12.46, 0.36, 3.2], [14.11, 2.79, 11.12], [4.29, 3.06, 11.66], [0.26, 12.34, 3.35], [4.4, 14.14, 2.72], [7.5, 2.47, 14.03], [12.35, 8.85, 13.74], [5.84, 0.63, 6.51], [5.61, 12.16, 7.37], [3.72, 9.67, 3.49], [1.13, 5.95, 9.63], [10.78, 12.43, 13.93], [3.01, 3.41, 7.46], [10.57, 7.27, 10.32], [12.6, 5.98, 6.78], [5.9, 13.53, 14.07], [1.86, 2.6, 2.52], [2.35, 11.39, 14.87]], "Se": [[8.23, 5.42, 2.81], [4.74, 9.77, 8.14], [10.87, 10.23, 4.72], [13.48, 7.22, 10.85], [6.72, 8.42, 4.71], [5.03, 0.65, 0.65], [1.75, 8.64, 10.28], [3.64, 5.65, 8.86], [8.06, 11.53, 6.72], [0.64, 3.27, 8.5], [14.17, 11.09, 6.27], [6.14, 1.29, 12.14], [5.41, 7.0, 12.36], [3.5, 13.23, 12.83], [14.77, 0.36, 4.93], [3.09, 7.69, 5.12], [0.11, 6.37, 0.96], [13.01, 12.84, 1.88], [2.51, 1.95, 13.21], [12.8, 9.09, 1.36], [2.24, 5.74, 12.45], [5.24, 7.75, 1.22], [11.85, 2.96, 4.26], [9.15, 8.38, 2.07], [9.12, 13.32, 12.11], [3.22, 9.15, 13.73]], "Te": [[1.7, 14.05, 1.57], [9.0, 4.35, 7.75], [6.35, 10.49, 13.02], [8.56, 0.54, 9.05], [12.76, 7.2, 4.13], [11.07, 13.77, 5.25], [5.41, 11.77, 1.35], [8.66, 4.56, 12.44], [11.12, 12.2, 8.59], [12.23, 1.54, 8.2], [9.02, 13.61, 1.02], [4.08, 1.5, 9.27], [12.16, 6.0, 13.48], [7.83, 7.56, 9.29], [11.35, 8.37, 7.78], [7.29, 11.88, 4.29], [1.11, 9.75, 2.21], [12.71, 11.31, 10.72], [10.05, 1.18, 1.55], [14.8, 0.14, 10.52], [7.9, 2.99, 3.6], [2.33, 5.06, 1.1], [9.55, 9.53, 13.69], [3.07, 11.95, 5.05], [2.28, 12.71, 8.97], [6.48, 3.47, 6.03], [14.91, 11.58, 13.21], [12.43, 0.05, 14.11], [14.39, 2.16, 1.11], [0.27, 7.0, 7.05], [5.48, 4.08, 0.15], [11.04, 4.98, 0.81], [3.24, 0.65, 5.67], [11.61, 2.14, 12.43], [1.01, 4.42, 4.54], [7.27, 14.65, 4.03], [11.22, 4.64, 9.54], [6.25, 12.88, 10.05]]}}, "density": {"method": "The volume that VASP's r²SCAN+rVV10 gave after the learned potential's quench.", "known_error": "It was about 4% under the measured density in 32 chalcogenide glasses and films.", "g_per_cm3": 5.63}, "thermal_conductivity": {"method": "Calculated by the harmonic theory of Allen and Feldman, in r²SCAN+rVV10 without spin, by our plane-wave PAW DFT code. That relaxed the cell's atoms again at its volume, to 0.003 eV/Å, and found its force constants by perturbation theory, at 300 eV and Γ. They were interpolated to 4×4×4 wavevectors. The long-ranged forces of the Born charges are left out in this cell, where the filled and empty levels at that k-point, which may be a defect's, lie within 0.5 eV, and the levels there are smeared by 0.05 eV. A mode's diffusivity sums its couplings to the others by the heat flux, and we gave that sum's delta function a Gaussian's standard deviation of 0.28 meV, which is four spacings of the lower half of the modes. The modes have Bose–Einstein statistics, and the structure is frozen at every temperature. Anharmonicity, the long free paths of sound waves, any electrons' heat and a film's interfaces are left out.", "known_error": "It usually reads low, and it failed its check on changes. For about 35 chalcogenide glasses and films at room temperature, it gave a median of about 0.75 of the measured value, and 0.6 to 1.15 for eight in ten. Most bulk selenides read about 0.7, as did Ge₂Sb₂Te₅, the best-measured film, while one laboratory's films and two Te-rich glasses mostly read high. It followed the changes among bulk Ge–Ga–Se glasses, but among like tellurides it did worse than assuming none. Other temperatures are unchecked, and many such glasses soften or crystallise below 600 K.", "cautions": ["Some of these results are doubtful; see the notes after them."], "at_300_k_w_per_m_k": 0.155, "along_x_y_and_z_at_300_k_w_per_m_k": [0.149, 0.148, 0.169], "by_temperature_w_per_m_k": {"100 K": 0.146, "150 K": 0.151, "200 K": 0.154, "250 K": 0.155, "300 K": 0.155, "400 K": 0.156, "500 K": 0.156, "600 K": 0.156}, "notes_on_the_results": {"cautions": ["In this cell, some interpolated modes away from Γ are imaginary, and are left out."]}}, "notes_on_the_results": {"remarks": ["1 of the 6 melts showed Bragg peaks at first, and ended amorphous only when cooled again, faster."]}, "run_times": ["r²SCAN+rVV10 relaxation, perturbation theory and Allen–Feldman sums in our DFT code (100 atoms): 2,974 s on 16 vCPUs (AMD EPYC)."]}